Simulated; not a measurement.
{"material": "PbTiO₃/SrSn₀.₅Ti₀.₅O₃ on SrTiO₃(001)", "family": "junctions of perovskite oxides", "design": {"substrate": "SrTiO3", "face": "001", "first": "PbTiO3", "second": "SrSn0.5Ti0.5O3"}, "junction": "PbTiO₃/SrSn₀.₅Ti₀.₅O₃ on SrTiO₃(001)", "structure": "perovskite", "substrate": "SrTiO₃", "face": "(001)", "method": {"program": "dft", "version": "0.2.0 for most permittivities and relaxations of superlattices", "settings": "PAW at 520 eV. Each layer is relaxed in r²SCAN as a strained bulk crystal. Its band edges are those of a dielectric-dependent hybrid, which is PBE0 with its share of exact exchange set once to the inverse of the layer's electronic permittivity in r²SCAN. r²SCAN adds the shifts from a finer k-mesh and from spin–orbit coupling. The potentials at the atoms of an r²SCAN superlattice line up the two layers, whose middles are held while the interfaces relax, and the barriers are the mean of its two interfaces'."}, "check_against_measurements": {"summary": "The barrier for holes was compared with five measured junctions (Schafranek et al., 2011; Treske et al., 2015; Baniecki et al., 2017; Kim et al., 2019; Hoffmann et al., 2026), which are too few for a verdict. Two of the five are photoemission values that their authors think 0.3 and 0.4 eV too small, and two more junctions were left out since laboratories disagree. Its mean error was 0.58 eV in a value, more than the measured values' mean size of 0.34 eV, and 0.43 eV in a change between two junctions, which beats predicting no change (0.73 eV) only through one of the five. Two barriers calculated as 1.1 eV were measured as 0.16 and 0.30 eV, and one calculated as −0.54 eV as 0.15 eV. HSE06, which hadn't been chosen beforehand, did better on the same five, with 0.37 eV in a value and 0.16 eV in a change. The barrier for electrons did worse than predicting no change, with a mean error of 1.2 eV on six junctions, whose values were derived from valence offsets and gaps, or from tunnelling fits that their authors call underestimates (Kim et al., 2017 and 2019; Cho et al., 2021). Alloys and the gaps are unchecked.", "properties": {"barrier for holes": {"bar": "missed, with too few cases, an error in a change of 0.43 eV, against a bar of 0.35 and 0.73 for predicting no change, and an error in a value of 0.58 eV, against a bar of 0.17", "least_change_taken_as_resolved": "0.75 eV"}}, "failed": {"barrier for electrons": "an error in a change of 0.83 eV, against a bar of 0.13 and 0.27 for predicting no change"}}, "warnings": "An alloy is one small ordered cell, the interfaces are undoped, and the atoms don't vibrate. Whether a layer could be grown, or would relax its strain, separate or take another structure, is untested. Each bulk layer keeps a centre of inversion, so a ferroelectric is calculated unpolarised. The superlattice's free planes can polarise. In five junctions with a titanate, barring their moves in the plane changed the r²SCAN line-up by up to 0.05 eV. Relaxed in the DFT code's r²SCAN, eleven alloys' lattice constants lay from 0.1% below to 0.8% above the interpolated ones, so an alloy's strains can be out by that much. Two B cations in equal amounts are in rock-salt order, whose gap may be far from a random alloy's. The layers share an AO plane at one interface and a BO₂ plane at the other, and the barriers are the mean of the two. Those planes leave no charge even where the cations' valences differ, so any electron gas is left out.", "definitions": "The barrier for electrons is the second layer's conduction edge less the first's, and that for holes is the first's valence edge less the second's. Of the four methods, the last is the result, and the only one that the check against measurements speaks of. The substrate only sets the lattice in the plane. Strain is positive under tension, against a lattice that in an alloy is interpolated linearly between calculated ones.", "barriers_from_the_first_layer_into_the_second_eV": {"r²SCAN": {"electrons": 1.088, "holes": 0.806}, "HSE06": {"electrons": 1.038, "holes": 1.178}, "dielectric-dependent hybrid": {"electrons": 1.341, "holes": 1.526}, "that hybrid with spin–orbit coupling": {"electrons": 1.378, "holes": 1.518}}, "calculated_alignment": "straddling (type I)", "layers": [{"material": "PbTiO₃", "is_an_ordered_model_of_an_alloy": false, "strains_along_the_cell_vectors_in_the_plane_percent": [-0.72, -0.72], "principal_strains_in_the_plane_percent": [-0.72, -0.72], "strain_along_the_growth_percent": 0.75, "mean_bonds_A": {"Ti–O": 1.966}, "mean_B_O_B_angles_degrees": {"in the plane": 171.3, "across the plane": 179.8}, "electronic_permittivity_r2scan": 7.59, "share_of_exact_exchange": 0.132, "orbitals_of_the_edges_r2scan": {"valence": {"O 2p": 0.729, "Pb 6s": 0.269}, "conduction": {"Ti 3d": 0.999}}, "gap_eV": {"r²SCAN": 1.809, "HSE06": 2.621, "dielectric-dependent hybrid": 2.442, "that hybrid with spin–orbit coupling": 2.41}, "structure_before_relaxing_A": {"symbols": ["O", "O", "O", "O", "O", "O", "O", "O", "O", "O", "O", "O", "Ti", "Ti", "Ti", "Ti", "Pb", "Pb", "Pb", "Pb"], "cell": [[5.524, 0.0, 0.0], [0.0, 5.524, 0.0], [0.0, 0.0, 7.903139]], "positions": [[1.2429, 1.5191, -0.197571], [4.0049, 1.2429, 0.197571], [1.5191, 4.2811, -0.197571], [4.2811, 4.0049, 0.197571], [0.276211, 0.0, 1.975785], [2.485789, 2.762, 1.975785], [1.5191, 1.2429, 4.14914], [4.2811, 1.5191, 3.753999], [1.2429, 4.0049, 4.14914], [4.0049, 4.2811, 3.753999], [-0.276211, 0.0, 5.927354], [3.038211, 2.762, 5.927354], [0.0, 0.0, 0.0], [2.762, 2.762, 0.0], [0.0, 0.0, 3.951569], [2.762, 2.762, 3.951569], [2.762, 0.0, 1.975785], [0.0, 2.762, 1.975785], [2.762, 0.0, 5.927354], [0.0, 2.762, 5.927354]]}, "structure_after_relaxing_A": {"symbols": ["O", "O", "O", "O", "O", "O", "O", "O", "O", "O", "O", "O", "Ti", "Ti", "Ti", "Ti", "Pb", "Pb", "Pb", "Pb"], "cell": [[5.524, 0.0, 0.0], [0.0, 5.524, 0.0], [0.0, -0.000672, 7.927784]], "positions": [[1.275947, 1.485381, 7.925175], [4.037947, 1.275946, 0.002609], [1.486053, 4.247381, 7.925175], [4.248053, 4.037946, 0.002609], [0.004009, -0.000168, 1.981946], [2.757991, 2.761832, 1.981946], [1.486053, 1.27561, 3.966501], [4.248053, 1.485717, 3.961283], [1.275947, 4.03761, 3.966501], [4.037947, 4.247717, 3.961283], [5.519991, -0.000504, 5.945838], [2.766009, 2.761496, 5.945838], [-0.0, -0.0, -0.0], [2.762, 2.762, -0.0], [0.0, -0.000336, 3.963892], [2.762, 2.761664, 3.963892], [2.761705, -0.000168, 1.981946], [0.000295, 2.761832, 1.981946], [2.762295, -0.000504, 5.945838], [-0.000295, 2.761496, 5.945838]]}}, {"material": "SrSn₀.₅Ti₀.₅O₃", "is_an_ordered_model_of_an_alloy": true, "strains_along_the_cell_vectors_in_the_plane_percent": [-1.76, -1.76], "principal_strains_in_the_plane_percent": [-1.76, -1.76], "strain_along_the_growth_percent": 1.92, "mean_bonds_A": {"Sn–O": 2.041, "Ti–O": 1.953}, "mean_B_O_B_angles_degrees": {"in the plane": 160.3, "across the plane": 180.0}, "electronic_permittivity_r2scan": 4.53, "share_of_exact_exchange": 0.221, "orbitals_of_the_edges_r2scan": {"valence": {"O 2p": 0.997}, "conduction": {"O 2s": 0.096, "O 2p": 0.072, "Sn 5s": 0.183, "Ti 3d": 0.643}}, "gap_eV": {"r²SCAN": 3.704, "HSE06": 4.837, "dielectric-dependent hybrid": 5.309, "that hybrid with spin–orbit coupling": 5.305}, "structure_before_relaxing_A": {"symbols": ["O", "O", "O", "O", "O", "O", "O", "O", "O", "O", "O", "O", "Sn", "Ti", "Ti", "Sn", "Sr", "Sr", "Sr", "Sr"], "cell": [[5.524, 0.0, 0.0], [0.0, 5.524, 0.0], [0.0, 0.0, 8.038215]], "positions": [[1.2429, 1.5191, -0.200933], [4.0049, 1.2429, 0.200933], [1.5191, 4.2811, -0.200933], [4.2811, 4.0049, 0.200933], [0.27623, 0.0, 2.009554], [2.48577, 2.762, 2.009554], [1.5191, 1.2429, 4.220041], [4.2811, 1.5191, 3.818174], [1.2429, 4.0049, 4.220041], [4.0049, 4.2811, 3.818174], [-0.27623, 0.0, 6.028661], [3.03823, 2.762, 6.028661], [0.0, 0.0, 0.0], [2.762, 2.762, 0.0], [0.0, 0.0, 4.019108], [2.762, 2.762, 4.019108], [2.762, 0.0, 2.009554], [0.0, 2.762, 2.009554], [2.762, 0.0, 6.028661], [0.0, 2.762, 6.028661]]}, "structure_after_relaxing_A": {"symbols": ["O", "O", "O", "O", "O", "O", "O", "O", "O", "O", "O", "O", "Sn", "Ti", "Ti", "Sn", "Sr", "Sr", "Sr", "Sr"], "cell": [[5.524, 0.0, 0.0], [0.0, 5.524, 0.0], [-0.000105, 3.9e-05, 8.105382]], "positions": [[1.173847, 1.653649, 8.105172], [3.870266, 1.173962, 1.5e-05], [1.653629, 4.350077, 8.105368], [4.350047, 3.87039, 0.00021], [0.000401, 0.000408, 2.068206], [2.761546, 2.761611, 1.984485], [1.587995, 1.10841, 4.052901], [4.415682, 1.588057, 4.052676], [1.108213, 3.935982, 4.052706], [3.9359, 4.415629, 4.052481], [5.523494, -0.000369, 6.037176], [2.762349, 2.762428, 6.120897], [-0.0, -0.0, -0.0], [2.762, 2.762, 0.0], [-5.3e-05, 2e-05, 4.052691], [2.761947, 2.76202, 4.052691], [2.761871, 6.5e-05, 2.026402], [7.7e-05, 2.761955, 2.026289], [2.762024, -2.6e-05, 6.07898], [-0.000182, 2.762084, 6.079093]]}}], "superlattice": {"thicknesses_A": {"PbTiO₃": 21.8, "SrSn₀.₅Ti₀.₅O₃": 26.3}, "atoms_held": [1, 3, 6, 8, 11, 14, 17, 20, 23, 26, 29, 31, 34, 36, 39, 42, 45, 48, 51, 53, 56, 59, 63, 66, 70, 73, 76, 79, 82, 85, 89, 92, 95, 98, 102, 105, 108, 111, 115, 118], "structure_before_relaxing_A": {"symbols": ["O", "O", "O", "O", "O", "O", "O", "O", "O", "O", "O", "O", "O", "O", "O", "O", "O", "O", "O", "O", "O", "O", "O", "O", "O", "O", "O", "O", "O", "O", "O", "O", "O", "Ti", "Ti", "Ti", "Ti", "Ti", "Ti", "Ti", "Ti", "Ti", "Ti", "Ti", "Pb", "Pb", "Pb", "Pb", "Pb", "Pb", "Pb", "Pb", "Pb", "Pb", "Pb", "O", "O", "O", "O", "O", "O", "O", "O", "O", "O", "O", "O", "O", "O", "O", "O", "O", "O", "O", "O", "O", "O", "O", "O", "O", "O", "O", "O", "O", "O", "O", "O", "O", "O", "O", "O", "O", "O", "O", "Sn", "Sn", "Sn", "Ti", "Ti", "Ti", "Ti", "Ti", "Ti", "Ti", "Sn", "Sn", "Sn", "Sr", "Sr", "Sr", "Sr", "Sr", "Sr", "Sr", "Sr", "Sr", "Sr", "Sr", "Sr", "Sr"], "cell": [[5.524, 0.0, 0.0], [0.0, 5.524, 0.0], [-0.000341, -0.001721, 48.143898]], "positions": [[1.275606, 1.484332, 48.141288], [1.275947, 1.485381, 7.925175], [1.275947, 1.484709, 15.852959], [4.037947, 1.275274, 7.930393], [4.037947, 1.274602, 15.858177], [1.485712, 4.246332, 48.141288], [1.486053, 4.247381, 7.925175], [1.486053, 4.246709, 15.852959], [4.248053, 4.037274, 7.930393], [4.248053, 4.036602, 15.858177], [0.004009, 5.523832, 1.981946], [0.004009, 5.52316, 9.90973], [0.004009, 5.522488, 17.837514], [2.757991, 2.761832, 1.981946], [2.757991, 2.76116, 9.90973], [2.757991, 2.760488, 17.837514], [1.486053, 1.27561, 3.966501], [1.486053, 1.274938, 11.894285], [1.486053, 1.274266, 19.822069], [4.248053, 1.485717, 3.961283], [4.248053, 1.485045, 11.889067], [4.248053, 1.484373, 19.816851], [1.275947, 4.03761, 3.966501], [1.275947, 4.036938, 11.894285], [1.275947, 4.036266, 19.822069], [4.037947, 4.247717, 3.961283], [4.037947, 4.247045, 11.889067], [4.037947, 4.246373, 19.816851], [5.519991, 5.523496, 5.945838], [5.519991, 5.522824, 13.873622], [2.766009, 2.761496, 5.945838], [2.766009, 2.760824, 13.873622], [2.766009, 2.760152, 21.801406], [0.0, 0.0, 0.0], [0.0, 5.523328, 7.927784], [0.0, 5.522656, 15.855568], [2.762, 2.761328, 7.927784], [2.762, 2.760656, 15.855568], [0.0, 5.523664, 3.963892], [0.0, 5.522992, 11.891676], [0.0, 5.52232, 19.81946], [2.762, 2.761664, 3.963892], [2.762, 2.760992, 11.891676], [2.762, 2.76032, 19.81946], [2.761705, 5.523832, 1.981946], [2.761705, 5.52316, 9.90973], [2.761705, 5.522488, 17.837514], [0.000295, 2.761832, 1.981946], [0.000295, 2.76116, 9.90973], [0.000295, 2.760488, 17.837514], [2.762295, 5.523496, 5.945838], [2.762295, 5.522824, 13.873622], [5.523705, 2.761496, 5.945838], [5.523705, 2.760824, 13.873622], [5.523705, 2.760152, 21.801406], [1.173926, 1.651772, 23.827541], [1.173821, 1.651811, 31.932923], [1.173716, 1.65185, 40.038305], [3.87024, 1.172124, 23.827766], [3.870135, 1.172163, 31.933148], [3.87003, 1.172202, 40.03853], [3.870266, 1.173962, 1.5e-05], [1.653708, 4.3482, 23.827737], [1.653603, 4.348239, 31.933119], [1.653498, 4.348278, 40.038501], [4.350021, 3.868552, 23.827961], [4.349916, 3.868591, 31.933343], [4.349811, 3.86863, 40.038725], [4.350047, 3.87039, 0.00021], [0.000375, 5.52257, 25.895957], [0.00027, 5.522609, 34.001339], [0.000165, -0.001352, 42.106721], [2.76152, 2.759773, 25.812236], [2.761415, 2.759812, 33.917618], [2.76131, 2.759851, 42.023], [1.587969, 1.106572, 27.880652], [1.587864, 1.106611, 35.986034], [1.587759, 1.10665, 44.091416], [4.415656, 1.586219, 27.880427], [4.415551, 1.586258, 35.985809], [4.415446, 1.586297, 44.091191], [1.108187, 3.934144, 27.880457], [1.108082, 3.934183, 35.985839], [1.107977, 3.934222, 44.091221], [3.935874, 4.413791, 27.880232], [3.935769, 4.41383, 35.985614], [3.935664, 4.413869, 44.090996], [5.523573, 5.521754, 21.759545], [5.523468, 5.521793, 29.864927], [5.523363, 5.521832, 37.970309], [5.523258, 5.521871, 46.075691], [2.762323, 2.76059, 29.948648], [2.762218, 2.760629, 38.05403], [2.762113, 2.760668, 46.159412], [-2.6e-05, 5.522162, 23.827751], [-0.000131, 5.522201, 31.933133], [-0.000236, 5.52224, 40.038515], [2.761974, 2.760162, 23.827751], [2.761869, 2.760201, 31.933133], [2.761764, 2.76024, 40.038515], [2.762, 2.762, -0.0], [-7.9e-05, 5.522182, 27.880442], [-0.000184, 5.522221, 35.985824], [-0.000289, 5.52226, 44.091206], [2.761921, 2.760182, 27.880442], [2.761816, 2.760221, 35.985824], [2.761711, 2.76026, 44.091206], [2.761845, 5.522227, 25.854153], [2.76174, 5.522266, 33.959535], [2.761635, 5.522305, 42.064917], [5.1e-05, 2.760117, 25.85404], [-5.4e-05, 2.760156, 33.959422], [-0.000159, 2.760195, 42.064804], [2.762103, 5.522097, 21.801349], [2.761998, 5.522136, 29.906731], [2.761893, 5.522175, 38.012113], [2.761788, 5.522214, 46.117495], [-0.000208, 2.760246, 29.906844], [5.523687, 2.760285, 38.012226], [5.523582, 2.760324, 46.117608]]}, "structure_after_relaxing_A": {"symbols": ["O", "O", "O", "O", "O", "O", "O", "O", "O", "O", "O", "O", "O", "O", "O", "O", "O", "O", "O", "O", "O", "O", "O", "O", "O", "O", "O", "O", "O", "O", "O", "O", "O", "Ti", "Ti", "Ti", "Ti", "Ti", "Ti", "Ti", "Ti", "Ti", "Ti", "Ti", "Pb", "Pb", "Pb", "Pb", "Pb", "Pb", "Pb", "Pb", "Pb", "Pb", "Pb", "O", "O", "O", "O", "O", "O", "O", "O", "O", "O", "O", "O", "O", "O", "O", "O", "O", "O", "O", "O", "O", "O", "O", "O", "O", "O", "O", "O", "O", "O", "O", "O", "O", "O", "O", "O", "O", "O", "O", "Sn", "Sn", "Sn", "Ti", "Ti", "Ti", "Ti", "Ti", "Ti", "Ti", "Sn", "Sn", "Sn", "Sr", "Sr", "Sr", "Sr", "Sr", "Sr", "Sr", "Sr", "Sr", "Sr", "Sr", "Sr", "Sr"], "cell": [[5.524, 0.0, 0.0], [0.0, 5.524, 0.0], [-0.000341, -0.001721, 48.143898]], "positions": [[1.301114, 1.398157, 48.051845], [1.275947, 1.485381, 7.925175], [1.36399, 1.456778, 15.845748], [4.037947, 1.275274, 7.930393], [4.152906, 1.387482, 15.870374], [1.388408, 4.143978, 48.078894], [1.486053, 4.247381, 7.925175], [1.482026, 4.245069, 15.851323], [4.248053, 4.037274, 7.930393], [4.222407, 4.12589, 15.844183], [-0.062712, 5.450711, 1.952754], [0.004009, 5.52316, 9.90973], [0.063866, 5.579615, 17.846247], [2.705446, 2.691199, 1.946201], [2.757991, 2.76116, 9.90973], [2.826791, 2.834785, 17.841133], [1.362979, 1.330689, 3.950388], [1.486053, 1.274938, 11.894285], [1.499596, 1.332579, 19.848997], [4.08582, 1.314937, 3.936425], [4.248053, 1.485045, 11.889067], [4.262364, 1.50378, 19.821856], [1.309763, 4.059348, 3.939808], [1.275947, 4.036938, 11.894285], [1.376703, 4.137434, 19.844524], [4.108108, 4.105772, 3.948531], [4.037947, 4.247045, 11.889067], [4.094519, 4.259489, 19.86027], [5.476835, 5.473595, 5.93725], [5.519991, 5.522824, 13.873622], [2.729866, 2.710058, 5.935726], [2.766009, 2.760824, 13.873622], [2.811431, 2.754295, 21.820857], [0.046032, 0.065057, -0.080273], [-0.0, 5.523328, 7.927784], [-0.050845, 5.469635, 15.847419], [2.762, 2.761328, 7.927784], [2.705198, 2.711787, 15.865165], [0.05632, 5.600416, 3.932941], [0.0, 5.522992, 11.891676], [-0.054187, 5.464916, 19.816597], [2.815264, 2.837377, 3.949794], [2.762, 2.760992, 11.891676], [2.699144, 2.708465, 19.860264], [2.914569, 5.695915, 1.952142], [2.761705, 5.52316, 9.90973], [2.623662, 5.379751, 17.841672], [0.143376, 2.942158, 1.952268], [0.000295, 2.76116, 9.90973], [-0.157736, 2.616113, 17.834977], [2.859466, 5.640176, 5.933675], [2.762295, 5.522824, 13.873622], [5.611669, 2.87906, 5.937069], [5.523705, 2.760824, 13.873622], [5.449752, 2.698504, 21.787122], [1.188761, 1.641133, 23.863416], [1.173821, 1.651811, 31.932923], [1.171946, 1.653536, 40.042469], [3.870398, 1.169593, 23.847952], [3.870135, 1.172163, 31.933148], [3.867524, 1.17029, 40.04115], [4.046983, 1.274371, -0.063582], [1.664857, 4.351238, 23.829664], [1.653603, 4.348239, 31.933119], [1.654619, 4.348963, 40.043837], [4.342875, 3.872622, 23.855532], [4.349916, 3.868591, 31.933343], [4.350719, 3.866371, 40.042496], [4.173887, 4.055839, -0.090856], [0.005714, 5.512629, 25.906171], [0.00027, 5.522609, 34.001339], [-0.003525, -0.001086, 42.115122], [2.759956, 2.766351, 25.821701], [2.761415, 2.759812, 33.917618], [2.763494, 2.758007, 42.03003], [1.58667, 1.10634, 27.885561], [1.587864, 1.106611, 35.986034], [1.588733, 1.100866, 44.105526], [4.413387, 1.582524, 27.883168], [4.415551, 1.586258, 35.985809], [4.420312, 1.587377, 44.112684], [1.108393, 3.932059, 27.891948], [1.108082, 3.934183, 35.985839], [1.103679, 3.932605, 44.105066], [3.936925, 4.410825, 27.888264], [3.935769, 4.41383, 35.985614], [3.933413, 4.417443, 44.109182], [5.529102, 5.595071, 21.782898], [5.523679, 5.523422, 29.868013], [5.523363, 5.521832, 37.970309], [5.515456, 5.511298, 46.113921], [2.763312, 2.758256, 29.952894], [2.762218, 2.760629, 38.05403], [2.748749, 2.74273, 46.151934], [0.001104, 5.514388, 23.840937], [-0.000131, 5.522201, 31.933133], [-0.000701, 5.522025, 40.0436], [2.754568, 2.75573, 23.843641], [2.761869, 2.760201, 31.933133], [2.76181, 2.759518, 40.039835], [2.811395, 2.825073, -0.041749], [0.0006, 5.519288, 27.887143], [-0.000184, 5.522221, 35.985824], [0.000495, 5.524358, 44.10515], [2.761475, 2.758878, 27.887469], [2.761816, 2.760221, 35.985824], [2.762296, 2.760248, 44.095602], [2.763621, 5.519695, 25.860974], [2.76174, 5.522266, 33.959535], [2.761555, 5.520585, 42.075867], [-0.002256, 2.756784, 25.867054], [-5.4e-05, 2.760156, 33.959422], [-0.000753, 2.759954, 42.07598], [2.73957, 5.499165, 21.776505], [2.762046, 5.521531, 29.909972], [2.761893, 5.522175, 38.012113], [2.775376, 5.538697, 46.164169], [-0.001112, 2.758435, 29.910527], [5.523687, 2.760285, 38.012226], [5.538477, 2.781713, 46.162119]]}}, "run_times": ["r²SCAN relaxation of a strained layer in the DFT code, 4 runs (20 atoms): 28 to 89 s each on 16 vCPUs (AMD EPYC, Intel Xeon).", "r²SCAN bands and permittivity of a strained layer in the DFT code, 2 runs (20 atoms): 90 to 157 s each on 16 vCPUs (AMD EPYC, Intel Xeon).", "r²SCAN, HSE06, dielectric-dependent hybrid and spin–orbit levels of a strained layer in the DFT code, 2 runs (20 atoms): 142 to 252 s each on 16 vCPUs (AMD EPYC).", "r²SCAN relaxation of the superlattice (120 atoms): 412 s on 16 vCPUs (Intel Xeon)."]}